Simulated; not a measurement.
{"formula": "Mg5Ag4Al", "space_group": "P4/mmm", "property": "optical response and colour of a metal", "method": {"name": "r²SCAN", "program": "dft", "known_error": "In our tests on 21 metals, its reflectance near 633 nm missed the measured one by 4 percentage points in the median, but by 19 to 28 in copper, TiN and AuAl₂, and in an earlier test by 38 in VN."}, "notes": ["The spectrum is that of independent particles, without local fields or spin–orbit coupling. The free electrons' damping isn't calculated, but taken as 0.1 eV. The transitions between bands are smeared by 0.1 eV, and their lifetimes, which would smooth peaks and dips, are left out.", "A reflectance is a flat surface's at normal incidence, and the colour is that of its mirror reflection in daylight. They and ε are means over polarisations. The film is free-standing and has that mean ε, and the sunlight is AM1.5G. The sphere is far smaller than the wavelength, and a value for a range is a mean over photon energy.", "r²SCAN puts the filled d bands of Ag too high, so any transitions from them begin too low, in a true metal by some tenths of an eV.", "The lowest plasmon is taken as the first energy at which ε₁ rises through zero with an ε₂ under 2, or under 5 if that zero is sharp. The strongest peak of energy loss can lie far higher. Over 8 eV ε₁ often grazes zero, so the plasmon can be many eV wide, and another zero could have counted. Its energy hasn't been tested against measurement."], "structure": {"cell": {"a": 3.319, "c": 16.545}, "sites": [["Mg", "1a", 0, 0, 0], ["Mg", "2g", 0, 0, 0.1978], ["Mg", "2g", 0, 0, 0.3939], ["Ag", "2h", 0.5, 0.5, 0.0991], ["Ag", "2h", 0.5, 0.5, 0.298], ["Al", "1d", 0.5, 0.5, 0.5]], "relaxed_in": "r²SCAN", "starting_structure": "a calculated one from the Alexandria database"}, "values": {"unscreened_plasma_energy_of_free_electrons_eV": 7.31, "least_unscreened_plasma_energy_over_polarisations_eV": 7.04, "polarisation_of_plasmon_and_onset": "none, as they are those of the mean ε", "lowest_plasmon_eV": 9.0, "interband_onset_eV": null, "reflectance_percent": {"450 nm": 81, "550 nm": 83, "633 nm": 81, "650 nm": 80}, "permittivity_at_633_nm": {"ε1": -26, "ε2": 19}, "interband_ε2": {"0.5 eV": 62, "0.75 eV": 33, "1 eV": 25, "1.25 eV": 39, "1.5 eV": 33, "2 eV": 17, "3 eV": 4.6, "5 eV": 2.1}, "plasmonic_quality_−ε1/ε2_at_633_nm": 1.3, "colour_CIELAB": {"L*": 93, "a*": -1, "b*": 0, "C*": 1}, "sunlight_absorbed_by_an_opaque_piece_percent": 18, "daylight_through_a_10_nm_film_percent": 21, "width_of_hyperbolic_range_eV": 0.0, "absorption_of_a_small_sphere_in_water_um2_per_um3": {"400 to 700 nm": 8.9, "700 to 1350 nm": 2.4}, "mean_interband_ε2_from_800_to_2500_nm": 35}, "ground_state": {"method": "r²SCAN", "program": "dft", "energy_above_hull_meV_per_atom": 33, "magnetic_order": "none"}, "notes_on_the_results": {"notes": ["The free electrons' plasma energy is 7.31 eV (7.4 across c and 7.0 along c). With the transitions between bands, the lowest plasmon lies at 9.00 eV, where the mean ε₁ rises through zero and ε₂, with the free electrons' part, is 1.0.", "Up to 8 eV, the mean ε₂ of the transitions between bands has a local peak of 40 at 1.3 eV. It is already over 1 at 0.3 eV, the lowest energy that is looked at, so no onset is given. A clear window, in which it stays under 1 just above the plasmon, is looked for only where the plasmon lies under 5 eV.", "The absorption of a small sphere of it in water has no strong, clear peak between 0.5 and 5 eV, but rises to 245 μm² per μm³ by 5 eV. The sphere's plasmon needs ε₁ near −3.5 and a small ε₂."]}, "run_times": {"this_property": ["r²SCAN single point with independent-particle optics (10 atoms, 324 k-points, 162-point k-mesh for the optics, 120 bands, k·p interpolation between the k-points): 80 s on 4 vCPUs (AMD EPYC)."]}}